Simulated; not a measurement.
{"formula": "CeSnAsN", "space_group": "R-3m", "property": "relaxed structure and formation energy", "method": {"name": "r²SCAN+rVV10", "program": "dft", "known_error": "On layered crystals in our tests, it missed measured formation enthalpies by 0.08 eV per atom and volumes by 1.9% on average. Its competing phases and elements may have used any of our builds. Put on one zero, their energies agreed within 0.13 meV per atom in nine of ten, but about one magnetic run in fifty ended in another state."}, "notes": ["A learned potential took the relaxation's first steps, and DFT finished it. No distortion of lower symmetry was looked for, except any that an order of spins or orbitals brings, so the crystal may be unstable against one.", "The values with spin–orbit coupling rest on a further run, with no atom moved. All the others leave it out.", "The hull is built from a list of measured and predicted phases of these elements, in the same method. Most of those were relaxed by a learned potential and then loosely by DFT, which in a few left the potential's cell as it was.", "Our list of phases has no other structure of this formula, so none was compared."], "caution": "Some of these results are doubtful; see the notes after them.", "values": {"formation_energy_eV_per_atom": -1.06, "energy_above_hull_meV_per_atom": 0, "cohesive_energy_eV_per_atom": 4.98, "band_gap_eV": 0.29, "gap_is_direct": false, "least_direct_gap_eV": 0.32, "density_g_per_cm3": 6.58, "volume_Å3_per_atom": 21.92, "magnetic_order": "none", "formation_energy_with_spin_orbit_eV_per_atom": -1.061, "band_gap_with_spin_orbit_eV": 0.27, "least_direct_gap_with_spin_orbit_eV": 0.29, "dimensions_of_bonding": 2, "is_polar": false, "nearest_neighbours_Å": {"Ce–N": 2.27, "Sn–As": 2.71}, "neighbours": {"Ce": "4 N (1 at 2.27 and 3 at 2.34 Å), 3 As at 3.15 Å and 9 Ce (3 at 3.60 and 6 at 3.94 Å)", "Sn": "3 As at 2.71 Å [SnAs₃ trigonal pyramid]", "As": "3 Sn at 2.71 Å and 3 Ce at 3.15 Å", "N": "4 Ce (1 at 2.27 and 3 at 2.34 Å)"}, "shortest_distances_of_other_pairs_Å": {"Sn–Sn": 3.71}, "lowest_mixture_of_other_formulas": [{"formula": "CeAsN", "space_group": "Imm2", "share_of_atoms": 0.75, "formation_energy_eV_per_atom": -1.359, "structure_is_from": "Alexandria"}, {"formula": "Sn", "share_of_atoms": 0.25}], "energy_above_that_mixture_meV_per_atom": -40}, "structure": {"cell": {"a": 3.945, "c": 39.044}, "sites": [["Ce", "6c", 0, 0, 0.131], ["Sn", "6c", 0, 0, 0.2959], ["As", "6c", 0, 0, 0.4085], ["N", "6c", 0, 0, 0.189]], "relaxed_in": "r²SCAN+rVV10", "before_relaxation": {"source": "a calculated one from the Alexandria database", "space_group": "R-3m", "cell": {"a": 3.979, "c": 39.435}, "sites": [["Ce", "6c", 0, 0, 0.1314], ["Sn", "6c", 0, 0, 0.2957], ["As", "6c", 0, 0, 0.4091], ["N", "6c", 0, 0, 0.1888]]}}, "notes_on_the_results": {"notes": ["With a gap as narrow as this crystal's, r²SCAN+rVV10 can put the wrong valley lowest, as it does in Ge.", "Through its 3 As and 4 N, Ce shares edges with 9 Ce and 3 Sn, and corners with 3 Sn. Through its 3 As, Sn shares edges with 3 Ce, and corners with 3 Ce and 6 Sn (Sn–As–Sn 93°).", "The strongest bonds, judged by their lengths, form layers, and the shortest contact between those is Sn–Sn at 3.71 Å.", "The formation energy is relative to fcc Ce, grey Sn, grey As and N₂ molecules.", "The relaxed crystal is itself among the listed phases, one from Alexandria.", "No moments survive from a start with parallel spins.", "The band gap is indirect, from Γ to a point near k = (0.21, 0, 1.37). The least direct gap lies at Γ. Here k is in the reciprocal axes of the conventional cell.", "Spin–orbit coupling changes the gap by at most a third, and on average narrows the direct gaps by under a third of the least one, so the bands are taken not to be inverted by it.", "In r²SCAN+rVV10, a gap as narrow as this crystal's is often half the real one, or less."]}, "run_times": {"relaxation_and_ground_state": ["The learned potential PET-MAD, first guess at the structure, which DFT may not use (8 atoms): 11 s on 4 vCPUs (AMD EPYC).", "r²SCAN+rVV10 single point, 5 runs (8 atoms): from 10 s (100 k-points, light settings) to 18 s (392 k-points) on 4 vCPUs, summing to 64 s.", "r²SCAN+rVV10 relaxation (8 atoms, 121 k-points, 8 steps): 22 s on 4 vCPUs (AMD EPYC).", "r²SCAN+rVV10 relaxation (8 atoms, 256 k-points, 2 steps): 7 s on 16 vCPUs (AMD EPYC).", "r²SCAN+rVV10 single point with band energies, 2 runs (8 atoms, 128 k-points): 11 s (bands at 14 k-points) and 22 s (bands at 89 k-points) on 4 vCPUs (AMD EPYC).", "r²SCAN+rVV10+SOC single point with band energies, 2 runs (8 atoms, 100 k-points): 7 s (bands at 10 k-points) and 10 s (with a search for the band edges over many further k-points) on 16 vCPUs.", "Together these used 15 vCPU-minutes."]}}